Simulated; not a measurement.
{"formula": "Al4Sb3As", "space_group": "P-43m", "property": "surface energy and band edges", "of": {"face": "(2 1 0)", "terminations": ["Al, with 2 Sb at 0.60 Å beneath it as cut", "Al, with SbAs at 0.65 Å beneath it as cut"]}, "method": {"name": "r²SCAN+rVV10 on a slab, with HSE06 for the band edges that are marked so", "program": "dft", "known_error": "In our tests on ten faces, ionisation energies were on average 0.4 eV off in HSE06 and 0.8 in r²SCAN, and up to 1.1 and 1.7 too low (MgO), and seven faces' affinities 0.3 and 0.4 eV off on average, and up to 0.9 and 1.2; the surface energy is untested."}, "notes": ["The band edges are the crystal's own, and leave out the face's states in the gap, which either side may hold.", "The cut parts a slightly buckled plane of atoms, and a face that ends in the whole plane can have very different values.", "The cut breaks 8.6 Al–Sb (2.65 Å) and 1.2 Al–As (2.51 Å) bonds per nm², for the two new faces together.", "The slab's two sides differ, so its energy and stress are their means, and any pair of numbers is in the order of the terminations.", "The slab is bare and stoichiometric. A learned potential (PET-OMat) chose its cut and starting positions, from which r²SCAN+rVV10 relaxed it, with its middle held. A reconstruction may have been missed.", "The remaining notes are on the crystal's structure and ground state.", "Without spin–orbit coupling, a narrow gap in r²SCAN+rVV10 of a compound of Sb, Te, Hg or Tl can be too wide as well as too narrow.", "With spin–orbit coupling a gap in r²SCAN+rVV10 is usually too narrow, so it needn't be nearer the real one than the gap without."], "caution": "Some of these results are doubtful; see the notes after them.", "structure": {"cell": {"a": 6.035}, "sites": [["Al", "4e", 0.2402, 0.2402, 0.2402], ["Sb", "3c", 0, 0.5, 0.5], ["As", "1a", 0, 0, 0]], "relaxed_in": "r²SCAN+rVV10", "starting_structure": "an ordered model of a disordered alloy, made by putting other elements into a structure from the Materials Project or the Crystallography Open Database and relaxing it with the learned potential PET-OMat", "slab": {"atoms": 48, "thickness_A": 16.2, "surface_cell": {"a": 6.04, "b": 13.5, "gamma": 90.0}}}, "values": {"mean_surface_energy_J_per_m2": 1.01, "ionisation_energy_eV": [4.98, 4.99], "electron_affinity_eV": [3.84, 3.84], "ionisation_energy_hse06_eV": [5.11, 5.11], "electron_affinity_hse06_eV": [3.69, 3.69], "empty_surface_states_below_conduction_bottom_eV": 0.29, "mean_tensile_surface_stress_averaged_over_directions_N_per_m": 2.0, "outer_atoms_move_out_from_slab_middle_A": [{"Al": -0.9}, {"Al": -0.94}]}, "ground_state": {"method": "r²SCAN+rVV10", "program": "dft", "energy_above_hull_meV_per_atom": 25, "magnetic_order": "none"}, "notes_on_the_results": {"notes": ["Relaxing forms new Al–Al bonds of 2.76 Å.", "It moves Al atoms by up to 1.5 Å, so the values are of a face that has rearranged, and may no longer end as it was cut.", "The values leave out spin–orbit coupling, which takes the crystal's gap from 1.14 to 0.96 eV, and can move both band edges.", "Another cut of this face gives 1.07 J/m².", "Another cut of this face gives 1.05 J/m², as the mean of its two sides."]}, "run_times": {"this_property": ["The learned potential PET-OMat, first guess at the structure, which DFT may not use (8 atoms): 7 s on 4 vCPUs (Intel Xeon).", "The learned potential PET-OMat, screening and relaxations of candidate slabs, 4 runs (at most 128 atoms): from 58 s (1 face) to 4.9 min (9 faces) on 16 vCPUs (AMD EPYC), summing to 9.0 min.", "r²SCAN+rVV10 single point, 27 runs: from 18 s (32 atoms, 6 k-points, cell with vacuum) to 5.1 min (96 atoms, 27 k-points, cell with vacuum) on 16 vCPUs (AMD EPYC), summing to 37 min.", "r²SCAN+rVV10 single point, 10 runs: from 9 s (8 atoms, 72 k-points) to 39 s (8 atoms, 1,125 k-points) on 4 vCPUs (AMD EPYC), summing to 3.4 min.", "r²SCAN+rVV10 relaxation in a fixed cell, 11 runs (cell with vacuum): from 16 s (24 atoms, 6 k-points, 4 steps) to 4.3 min (96 atoms, 12 k-points, 7 steps) on 16 vCPUs (AMD EPYC), summing to 17 min.", "r²SCAN+rVV10 single point with band energies, 4 runs (cell with vacuum): from 51 s (40 atoms, 20 k-points, bands at 16 k-points) to 3.9 min (96 atoms, 9 k-points, bands at 12 k-points) on 16 vCPUs (AMD EPYC), summing to 7.8 min.", "r²SCAN+rVV10 single point with band energies, 2 runs (8 atoms, bands at 1 k-point): 7 s (5×5×5 k-mesh) and 7 s (32 k-points) on 4 vCPUs (AMD EPYC).", "HSE06 single point with band energies (8 atoms, 5×5×5 k-mesh, bands at 1 k-point): 19 s on 16 vCPUs (AMD EPYC).", "HSE06 single point, 3 runs (6 k-points, cell with vacuum): from 4.0 min (24 atoms) to 30 min (48 atoms) on 16 vCPUs (AMD EPYC), summing to 40 min.", "HSE06 single point, 2 runs (64 atoms, 4 k-points, cell with vacuum): 29 min to 3.1 h each on 32 vCPUs (AMD EPYC).", "Together these used 145 vCPU-hours.", "These runs were for 7 cuts of its faces together."]}}